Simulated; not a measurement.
{"formula": "GdNi2P2", "space_group": "I4/mmm", "property": "magnetic moments under pressure", "method": {"name": "r²SCAN, from cells of slightly less and more volume with the shape and atoms relaxed, at 0 K", "program": "dft", "known_error": "In our tests of r²SCAN on three strongly magnetic metals, the net moment's fall with pressure was within 12% of the measured one in two of them, but three times too small in YFe₂, and in 29 crystals whose d ln m/d ln V was 1 or more, another meta-GGA found no magnetic order in half, and typically differed by a factor of two in the rest."}, "notes": ["The remaining notes are on the crystal's structure and ground state.", "r²SCAN can choose the wrong magnetic order in a metal."], "structure": {"cell": {"a": 3.885, "c": 9.359}, "sites": [["Gd", "2a", 0, 0, 0], ["Ni", "4d", 0, 0.5, 0.25], ["P", "4e", 0, 0, 0.3748]], "relaxed_in": "r²SCAN", "starting_structure": "a calculated one from the Materials Project"}, "values": {"log_moment_slope_with_log_volume": 0.03, "hydrostatic_bulk_modulus_GPa": 152}, "ground_state": {"method": "r²SCAN", "program": "dft", "energy_above_hull_meV_per_atom": 0, "magnetic_order": "antiferromagnetic"}, "notes_on_the_results": {"notes": ["With 2% less and more volume (steps of 0.02 in ln V), and the shape and atoms relaxed, in the same magnetic order, the pressure changes by +3.18 and −2.88 GPa, which is a bulk modulus of 152 GPa. Each 1% of volume changes a by 0.33% and c by 0.34%.", "The integral of the spin density's size, which is 1.45 μB per atom, changes by −0.06% when squeezed and by +0.06% when stretched, so d ln m/d ln V is 0.03."]}, "run_times": {"this_property": ["r²SCAN relaxation in a fixed cell, 7 runs (10 atoms, 735 k-points, spin-polarised): from 31 s (3 steps) to 45 s (4 steps) on 16 vCPUs (AMD EPYC), summing to 4.0 min."]}}